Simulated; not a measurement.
{"formula": "Sc6MgAl5", "space_group": "Cmmm", "property": "orbital make-up of the electronic states", "method": {"name": "r²SCAN, with Löwdin's projections of the states", "program": "our DFT code", "known_error": "In our tests on 61 crystals, our DFT code and VASP agreed within 0.05 eV on a centre and 1 point on a share nine times in ten, but another choice of orbitals often changes a share by 10 to 60% of itself, and typically moves a centre by 0.1 eV, or by 0.3 for an early metal's d and 0.7 for a metal's p."}, "notes": ["Our DFT code projects the states on free atoms' orbitals, made orthogonal by Löwdin's method, and our own script averages over energy, so counts and shares are approximate.", "A shell's centre is the mean energy of the middle 80% of its filled states, over all its element's atoms, and its marks are the means around their 10% and 90% points. Its count includes its share of the bonds, so a formally empty shell has one too.", "Energies are from the Fermi level, and states are counted down to −17 eV. A shell may have gaps between its marks, so its centre is a mean and needn't be a level. Weight in a distant band can pull a mark far out, and the centre too.", "Densities of states are of both spins, and are converged to about 5%, except beside narrow peaks and in dips. Those at the Fermi level are averaged over about 0.1 eV, so beside a steep edge they take in its tail.", "The rest of the states lies in shells that aren't named, such as most elements' outer s, or in no orbital, as between the atoms. Most metals' empty p shells aren't projected on, so their neighbours' counts and shares take in part of that weight.", "The d shell of Sc is wide enough to take in part of the neighbours' states, so its weight in the filled states and at the Fermi level can be too high."], "structure": {"cell": {"a": 4.824, "b": 14.488, "c": 6.762}, "sites": [["Sc", "4k", 0, 0, 0.2564], ["Sc", "8n", 0, 0.3304, 0.2507], ["Mg", "2b", 0.5, 0, 0], ["Al", "2c", 0.5, 0, 0.5], ["Al", "4i", 0, 0.1611, 0], ["Al", "4j", 0, 0.1656, 0.5]], "relaxed_in": "r²SCAN", "starting_structure": "a calculated one from the Alexandria database"}, "values": {"filled_shells": {"Sc 3d": {"electrons_per_atom": 2.0, "centre_eV": -1.64, "lower_mark_eV": -4.4, "upper_mark_eV": -0.3}, "Al 3p": {"electrons_per_atom": 2.5, "centre_eV": -2.46, "lower_mark_eV": -5.3, "upper_mark_eV": -0.9}}, "states_at_the_fermi_level_per_eV_per_atom": 0.43, "mean_states_per_eV_per_atom_in_ranges_from_the_fermi_level": {"−1.5 to 0 eV": 0.55, "−0.3 to 0 eV": 0.44, "0 to 0.3 eV": 0.4, "0 to 1.5 eV": 0.96}, "shares_at_the_fermi_level_percent": {"Sc 3d": 76, "Al 3p": 12, "the rest": 12}, "states_at_the_fermi_level_per_eV_per_atom_of_its_element": {"Sc 3d": 0.65, "Al 3p": 0.13}}, "ground_state": {"method": "r²SCAN", "program": "our DFT code", "energy_above_hull_meV_per_atom": 1, "magnetic_order": "none"}, "notes_on_the_results": {"notes": ["Within 1.5 eV of the Fermi level the density of states, per eV and atom and averaged over about 0.1 eV, is highest (1.50) at +1.25 eV. Within 1.5 eV of the Fermi level it is lowest (0.39) at +0.20 eV."]}, "run_times": {"this_property": ["Our DFT code, r²SCAN single point with density of states (12 atoms, 384 k-points, 1,960-point k-mesh for the density of states): 29 s on 16 vCPUs (AMD EPYC)."]}}